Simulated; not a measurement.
{"formula": "ZnRe2O8", "space_group": "P-3m1", "property": "effective masses", "method": {"name": "r²SCAN+rVV10 without spin–orbit coupling or phonons, as the bare bands' conductivity masses, averaged over each edge's carriers at 300 K", "program": "The DFT code and BoltzTraP2 26.3.1"}, "notes": ["A carrier's mass is the harmonic mean over directions.", "The distance to the next band is the least at one k-point, among the states within 0.1 eV of the edge.", "Spin–orbit coupling on its heavy atoms can change the masses markedly.", "Coordinates of k are in the reciprocal axes of the conventional cell.", "The remaining notes are on the crystal's structure and ground state.", "The gap in r²SCAN+rVV10 is typically 20 to 30% too narrow, by our tests."], "caution": "Some of these results are doubtful; see the notes after them.", "structure": {"cell": {"a": 5.714, "c": 6.002}, "sites": [["Zn", "1a", 0, 0, 0], ["Re", "2d", "1/3", "2/3", 0.2905], ["O", "2d", "1/3", "2/3", 0.5757], ["O", "6i", 0.1682, 0.8318, 0.1962]], "relaxed_in": "r²SCAN+rVV10", "starting_structure": "a calculated one from the Materials Project"}, "values": {"electron_mass_mₑ": 4.2, "electron_masses_by_direction_mₑ": {"in the ab plane": 4.3, "along c": 4.0}, "electron_density_of_states_mass_mₑ": 11, "effective_density_of_conduction_states_at_300_K_per_cm3": 8.8e+20, "conduction_bottom_at": "near k = (0.42, 0, 0.43)", "distance_to_the_next_conduction_band_eV": 0.0, "hole_mass_mₑ": 3.2, "hole_masses_by_direction_mₑ": {"in the ab plane": 3.0, "along c": 3.6}, "hole_density_of_states_mass_mₑ": 7.5, "effective_density_of_valence_states_at_300_K_per_cm3": 5.1e+20, "valence_top_at": "Γ", "distance_to_the_next_valence_band_eV": 0.0}, "ground_state": {"method": "r²SCAN+rVV10", "program": "dft", "energy_above_hull_meV_per_atom": 0, "magnetic_order": "none"}, "notes_on_the_results": {"notes": ["Two bands meet at the valence top.", "The remaining notes are on the crystal's structure and ground state.", "The crystal's relaxation began in space group P-3 with 11 atoms in the primitive cell, and ended within 0.03 Å of the higher symmetry of space group P-3m1."], "on_the_method": {"known_error": "We have no test on bands as narrow as its electrons' and holes', whose masses depend strongly on the functional, and whose real carriers often hop as small polarons."}}, "run_times": {"this_property": ["r²SCAN+rVV10 single point with band energies, 2 runs (11 atoms, 4×4×4 k-mesh): 7 s (bands at 1 k-point) and 9 s (bands at 55 k-points) on 4 vCPUs (AMD EPYC).", "r²SCAN+rVV10 single point with band energies, 4 runs (11 atoms, 4×4×4 k-mesh): from 4 s (bands at 84 k-points) to 13 s (bands at 320 k-points) on 16 vCPUs (AMD EPYC), summing to 34 s.", "BoltzTraP2, band interpolation and Boltzmann transport (11 atoms, 9 bands, 386 irreducible k-points): 8 s on 4 vCPUs (Intel Xeon).", "Together these used 11 vCPU-minutes."]}}